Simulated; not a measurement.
{"formula": "UOSeBr", "space_group": "R3m", "property": "magnetic ground state among collinear orders", "method": {"name": "r²SCAN+rVV10", "program": "dft", "known_error": "On compounds of Ce, Yb and the actinides in our tests, it told rightly whether a magnet has a net moment or is an antiferromagnet in 29 of 41, and gave moments to 30 of 43 that have no magnetic order. Its competing phases and elements may have used any of our builds. Put on one zero, their energies agreed within 0.13 meV per atom in nine of ten, but about one magnetic run in fifty ended in another state."}, "notes": ["The moments are spins alone, and a site's is that within a sphere whose radius is about 0.4 of its atom's shortest bond.", "The values with spin–orbit coupling rest on a further run, with no atom moved and the spins started along c. All the others leave it out. A small change in an actinide's spin doesn't show that the coupling matters little.", "A partly filled 5f shell has several states in r²SCAN, and a calculation can end in one that is up to 0.1 eV per atom above the lowest, with another gap and another ranking of the magnetic orders.", "The moments on uranium are the spins alone, without the orbital moment, which opposes the spin and is usually as large or larger. The real moments on uranium, and their order, may be quite different, or they may vanish.", "r²SCAN puts the filled 5f levels of uranium too high and the empty ones too low, so the real gap may be much wider than r²SCAN's, as it was by 1.5 to 2 eV in our tests of three dioxides.", "The ground state's two gaps alone don't show whether spin–orbit coupling has inverted the bands.", "With spin–orbit coupling a gap in r²SCAN+rVV10 is usually too narrow, unless the bands are inverted, so it needn't be nearer the real one than the gap without."], "caution": "Some of these results are doubtful; see the notes after them.", "structure": {"cell": {"a": 3.821, "c": 21.134}, "sites": [["U", "3a", 0, 0, 0], ["O", "3a", 0, 0, 0.3243], ["Se", "3a", 0, 0, 0.7529], ["Br", "3a", 0, 0, 0.5633]], "relaxed_in": "r²SCAN+rVV10", "starting_structure": "a calculated one from the Alexandria database"}, "values": {"magnetic_order": "ferromagnetic", "kind_of_order_is_decided_in_this_method": false, "net_moment_μB_per_formula_unit": 1.0, "magnetisation_T": 0.13, "site_moments_μB": {"U": 1.03, "O": -0.06, "Se": -0.15}, "with_spin_orbit": {"sizes_of_spin_moments_μB": {"U": 0.89}, "net_spin_moment_μB_per_formula_unit": 0.89}, "without_it_on_the_same_k_points": {"sizes_of_spin_moments_μB": {"U": 1.03}, "net_spin_moment_μB_per_formula_unit": 1.0}, "list_of_orders_from_another_structure_or_filling": [{"order": "spins opposed in 2/3 of the U–U pairs at 3.79 Å, 1/3 at 6.57 Å and 1/3 at 7.45 Å", "energy_meV_per_magnetic_atom": -104}, {"order": "spins opposed in 2/3 of the U–U pairs at 3.79 Å, 1/3 at 6.57 Å and half at 7.45 Å", "energy_meV_per_magnetic_atom": -104}, {"order": "spins opposed in 2/3 of the U–U pairs at 3.79 Å, 1/3 at 6.57 Å and 2/3 at 7.45 Å", "energy_meV_per_magnetic_atom": -103}, {"order": "spins opposed in 2/3 of the U–U pairs at 3.79 Å, 2/3 at 6.57 Å and 1/3 at 7.45 Å", "energy_meV_per_magnetic_atom": -103}, {"order": "parallel spins", "energy_meV_per_magnetic_atom": 0}]}, "ground_state": {"method": "r²SCAN+rVV10", "program": "dft", "energy_above_hull_meV_per_atom": 100}, "notes_on_the_results": {"notes": ["Opposed spins lay about as low or lower in the rougher runs, and that order may not have been relaxed in the structure by which parallel spins then gained, so the kind of order isn't decided.", "By their coarse meshes of k-points, the list's energies can be several meV off.", "This is the lowest state found from 13 collinear starts. The list's distances and energies, per U, are from rougher runs with fewer k-points, on the structure to which parallel spins first relaxed. With the two compared states relaxed and with the full k-points, the best other state lies 1.9 meV per U higher. The gap depends on the magnetic order: on the k-points of the final runs in r²SCAN+rVV10, an order with opposed spins at +1.9 meV per U has a gap about 0.3 eV wider than the given order's. The list leaves out further states, from −103 up. In the list, the state at 0 is a metal.", "Parallel spins gain 133 meV per U in another structure, to which an opposed order led, and the comparison allows for that. Much of that gain may come from another filling of the f orbitals, and not from the atoms' moves.", "The list is from before parallel spins gained 133 meV per U, so its differences hold much of that gain, and aren't couplings of the spins."]}}